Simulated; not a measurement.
{"formula": "Tl2SbF5", "space_group": "Cmcm", "property": "Mössbauer parameters", "of": {"nucleus": "121Sb"}, "method": {"name": "r²SCAN+rVV10", "program": "dft", "known_error": "In our tests its isomer shifts missed 16 measured ones by 0.5 mm/s on average, and its quadrupole couplings missed 83 measured ones of various elements, three of them Sb's, by 10% in the median."}, "notes": ["The parameters are for atoms at rest. Velocities are for the γ ray of 37.13 keV. The coupling is eQVzz, for the ground level's tabulated quadrupole moment Q of −543 mb (Stone, IAEA, INDC(NDS)-0833, 2021).", "The isomer shift is against InSb, from the density at the nucleus by a straight line that is fitted to the measured shifts of 16 sites. In our tests that line put InSb itself at +0.47 mm/s, and not at zero. How well it ranks similar crystals hasn't been tested.", "Spin–orbit coupling is left out, which can move the gradients at and beside Tl and Sb. In our tests it moved some heavy elements' by next to nothing, and Bi's in Bi₂Se₃ by over half.", "The remaining notes are on the crystal's structure and ground state.", "Without spin–orbit coupling, the gap in r²SCAN+rVV10 of a halide of Tl or Pb is typically about 10% too narrow.", "With spin–orbit coupling a gap in r²SCAN+rVV10 is usually too narrow, so it needn't be nearer the real one than the gap without."], "values": {"sites": {"Sb": {"isomer_shift_mm_per_s": -4.84, "quadrupole_coupling_mm_per_s": 12.94, "Vzz_1e21_V_per_m2": -29.5, "asymmetry": 0.05, "Vzz_axis": "along b (towards a neighbouring F)"}}}, "structure": {"cell": {"a": 6.388, "b": 13.407, "c": 6.68}, "sites": [["Tl", "4c", 0, 0.0623, 0.25], ["Tl", "4c", 0, 0.7449, 0.25], ["Sb", "4c", 0, 0.4111, 0.25], ["F", "4c", 0, 0.2639, 0.25], ["F", "16h", 0.2294, 0.38, 0.0359]], "relaxed_in": "r²SCAN+rVV10", "starting_structure": "a calculated one from the Materials Project"}, "ground_state": {"method": "r²SCAN+rVV10", "program": "dft", "energy_above_hull_meV_per_atom": 0, "magnetic_order": "none"}, "notes_on_the_results": {"notes": ["By Löwdin's projections, Sb's valence shell holds 1.66 s and 1.62 p electrons, of which the p orbital along the axis of Vzz holds 0.71 electrons, and the two across it 0.45 each on average. These counts move charge from anions to cations, so they compare only between sites with like neighbours, and to about 0.03 electron. In our tests such counts followed large changes of a gradient, but not always those of about 10%. In a few test crystals an s electron was worth about −19 mm/s of shift, and a p electron +1."]}, "run_times": {"this_property": ["r²SCAN+rVV10 single point with electric field gradients (16 atoms, 144 k-points): 13 s on 16 vCPUs (Intel Xeon).", "r²SCAN+rVV10 single point (16 atoms, 144 k-points): 12 s on 16 vCPUs (Intel Xeon).", "Together these used 6.7 vCPU-minutes."]}}